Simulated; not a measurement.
{"formula": "RhIrIn2", "space_group": "Fm-3m", "property": "Mössbauer parameters", "of": {"nucleus": "193Ir"}, "method": {"name": "r²SCAN", "program": "dft", "known_error": "In our tests its isomer shifts missed 7 measured ones by 0.12 mm/s on average, of a range of 2.5, but none was in an alloy."}, "notes": ["The parameters are for atoms at rest. They are calculated with harder PAW data than usual. Velocities are for the γ ray of 73 keV.", "The isomer shift is against Ir metal, from the density at the nucleus by a straight line that is fitted to the measured shifts of 7 sites. So few sites make the known error itself unsure, and five of them are complex ions, which we calculated in salts of our own choice.", "The values leave out spin–orbit coupling."], "values": {"sites": {"Ir": {"isomer_shift_mm_per_s": -1.45, "quadrupole_splitting_mm_per_s": 0}}}, "structure": {"cell": {"a": 6.43}, "sites": [["Rh", "4a", 0, 0, 0], ["Ir", "4b", 0.5, 0.5, 0.5], ["In", "8c", 0.25, 0.25, 0.25]], "relaxed_in": "r²SCAN", "starting_structure": "a calculated one from the Alexandria database"}, "ground_state": {"method": "r²SCAN", "program": "dft", "energy_above_hull_meV_per_atom": 49, "magnetic_order": "none"}, "notes_on_the_results": {"notes": ["By Löwdin's projections, Ir's d orbitals hold 8.28 electrons. These counts move charge from anions to cations, so they compare only between sites with like neighbours, and to about 0.03 electron."]}, "run_times": {"this_property": ["r²SCAN single point with electric field gradients, 2 runs (4 atoms, 800 eV cutoff): 30 s (18×18×18 k-mesh) and 64 s (25×25×25 k-mesh) on 4 vCPUs (AMD EPYC).", "r²SCAN single point (4 atoms, 15×15×15 k-mesh): 12 s on 4 vCPUs (AMD EPYC).", "Together these used 7.1 vCPU-minutes."]}}